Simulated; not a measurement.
{"formula": "Y4IrAl3", "space_group": "Pmm2", "property": "plasma frequency and Fermi velocity", "method": {"name": "r²SCAN", "program": "The DFT code and BoltzTraP2 26.3.1", "known_error": "In our tests on 28 metals, its plasma frequencies missed the measured ones by 13% in the median and were mostly too high, most of all in the magnets Fe and FeSn, at 1.7 and 2.6 times the measured."}, "notes": ["BoltzTraP2 interpolated the bands from 477 irreducible k-points. The sums over the Fermi surface are at 300 K, without spin–orbit coupling. The plasma frequency is Drude's, unscreened. All electrons are taken to have one mean free path λ, which isn't calculated. Correlations that make electrons heavier are left out.", "These are the figures of the magnetic order that is given, and can change much with that order."], "caution": "The crystal's structure or ground state is in some doubt; see the notes after the results.", "structure": {"cell": {"a": 3.934, "b": 4.379, "c": 11.147}, "sites": [["Y", "1a", 0, 0, 0], ["Y", "1b", 0, 0.5, 0.319], ["Y", "1c", 0.5, 0, 0.5348], ["Y", "1d", 0.5, 0.5, 0.8049], ["Ir", "1a", 0, 0, 0.7279], ["Al", "1b", 0, 0.5, 0.6012], ["Al", "1c", 0.5, 0, 0.2323], ["Al", "1d", 0.5, 0.5, 0.0947]], "relaxed_in": "r²SCAN", "starting_structure": "a calculated one from the Alexandria database"}, "values": {"plasma_frequency_eV": 2.99, "rms_fermi_velocity_1e5_m_per_s": 3.36, "resistivity_times_mean_free_path_1e-16_ohm_m2": 19.6, "lowest_plasma_frequency_eV": 1.53, "highest_plasma_frequency_eV": 3.96, "resistivity_times_mean_free_path_along_best_axis_1e-16_ohm_m2": 11.6, "resistivity_times_mean_free_path_along_worst_axis_1e-16_ohm_m2": 71.7, "spin_polarisation_of_current_percent": 4}, "ground_state": {"method": "r²SCAN", "program": "dft", "energy_above_hull_meV_per_atom": 68, "magnetic_order": "ferromagnetic", "kind_of_order_is_decided_in_this_method": false}, "notes_on_the_results": {"notes": ["The plasma frequency is 3.96 eV along a, 2.97 along b and 1.53 along c, with a root mean square of 2.99.", "The resistivity times λ is 11.6 × 10⁻¹⁶ Ω m² along a, 19.0 along b and 71.7 along c, with a harmonic mean of 19.6.", "The mean plasma frequency is 2.15 eV for the majority spin and 2.07 eV for the minority spin, which add in squares. In these sums the two spins have 0.38 and 0.35 states per eV and atom, with root-mean-square velocities of 3.35 and 3.38 × 10⁵ m/s. With one relaxation time, the current's spin polarisation is 4%, in favour of the majority spin.", "The remaining notes are on the crystal's structure and ground state.", "The magnetic order is undecided, since a rougher run with opposed spins, which are slight within the atomic spheres, ended near or below parallel spins and wasn't followed up. DFT often gives a metal weak moments that the real one lacks, so this one's may not be real."]}, "run_times": {"this_property": ["r²SCAN single point with band energies, 5 runs (8 atoms, 432 k-points, spin-polarised): from 34 s (bands at 80 k-points) to 52 s (bands at 477 k-points) on 16 vCPUs (AMD EPYC), summing to 3.5 min.", "BoltzTraP2, band interpolation and Boltzmann transport, 3 runs (8 atoms, 16 bands): from 6 s (80 irreducible k-points) to 8 s (477 irreducible k-points) on 4 vCPUs (AMD EPYC), summing to 20 s.", "Together these used 58 vCPU-minutes."]}}